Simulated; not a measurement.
{"title": "The residual resistivity of NiAl (CsCl type) with F on sites of Ni, 6.1 for each 100 of all its sites, which is 12% of its Ni sites", "composition, at.%": {"Ni": 43.9, "Al": 50.0, "F": 6.1}, "the perfect crystal": "NiAl (CsCl type), Pm-3m (221)", "series": ["The residual resistivity of NiAl (CsCl type) with F on sites of Ni", "The residual resistivity of NiAl (CsCl type) with defects, about 6 for each 100 of all the crystal's sites", "The residual resistivity of aluminides with F on sites of the other element, about 6 for each 100 of all the crystal's sites"], "method": "The Kubo–Greenwood formula, summed by our own script on the levels and velocities of plane-wave PAW DFT in VASP 6.6.1, in r²SCAN, PBEsol and LDA, all on structures that PBEsol relaxed at 520 eV on 2×2×2 k-points. Each method has one self-consistent run on each cell, on 8 other inequivalent k-points, at 400 eV, with a Gaussian smearing of 0.1 eV and the PBE PAW datasets F, Al and Ni. These cells have no spin, since PBEsol, begun with parallel moments, had kept none over 0.15 μB by the end of its relaxation, though its iterations can lose weak ones. A periodic cell conducts perfectly by itself, so each one's conductivity, as a mean over directions, was summed with an added scattering rate η of 0.1 to 0.5 eV (a Lorentzian's half width), and fitted to 1/(ρ + aη) + cη. The result is the cells' mean ρ, and the extrapolation is our own. The atoms are at rest, so it leaves out phonons, as well as grain boundaries, surfaces, spin–orbit coupling and localisation beyond the cell.", "structures found by": "Three supercells of different shapes each had 106 Ni and 106 Al sites. In each, 13 random Ni atoms were replaced by F. Each cell was shaken and relaxed on the learned potential PET-MAD, and PBEsol then relaxed its atoms and its cell. The disorder is frozen in, and wasn't annealed. We didn't calculate whether the crystal would hold so much, or would hold it in this form, so a real film may instead have other defects, clusters or a second phase.", "our tests": "We compared about 680 of our results with about 3 defects for each 100 sites, in PBEsol, with the dilute limit by another method and program, which they needn't match exactly. In hosts with ample carriers, about 530 defects with no spin gave a median of 0.99 times that limit, with four fifths between 0.78 and 1.22 times, and all between 0.3 and 2.5. Another 70 weak scatterers, whose limit is under 5 µΩ·cm, gave 0.8 to 2.3 times, and 34 that were run with spin 0.2 to 1.9. In semimetals and other hosts with few carriers, 46 gave 0.1 to 3.3 times. That leaves out the cases that we call unresolved and ten whose guests lay in another place, and no larger amount was compared. The functionals share these errors, so their spread is no bound on them.", "lab check": "This method narrowly passed its lab check on crystals. r²SCAN (or PBEsol, for three with moments) was off by a factor of 1.32 on average, where our limit for passing is 1.35, against the measured residual resistivities of 21 crystals with 2 to 26% of vacancies or solutes. It gave 0.6 to 1.3 times the measured value, but 3.5 times for one nitride whose perfect crystal is unstable. It put in the right order all ten pairs that differ only in amount, and whose measured values differ by over 20%. None had interstitials or exchanged atoms, and none was of NiAl, TiN, Ru, Mo, Rh or Ir.", "doubts": ["Some of these results are doubtful; see the notes after them."], "results": {"r²SCAN": {"the residual resistivity, in µΩ·cm": 62.9, "the same from each cell alone, µΩ·cm": [69.0, 59.6, 60.2], "the same from η of 0.2 to 0.6 eV, µΩ·cm": 64.0, "the same for the perfect crystal, which should give zero, µΩ·cm": 0.3, "states at the Fermi level, per eV and atom": 0.35, "the perfect crystal's states there": 0.38}, "PBEsol": {"the residual resistivity, in µΩ·cm": 59.4, "the same from each cell alone, µΩ·cm": [65.5, 55.9, 56.8], "the same from η of 0.2 to 0.6 eV, µΩ·cm": 60.4, "the same for the perfect crystal, which should give zero, µΩ·cm": 0.3, "states at the Fermi level, per eV and atom": 0.36, "the perfect crystal's states there": 0.39}, "LDA": {"the residual resistivity, in µΩ·cm": 58.4, "the same from each cell alone, µΩ·cm": [64.6, 54.8, 55.7], "the same from η of 0.2 to 0.6 eV, µΩ·cm": 59.4, "the same for the perfect crystal, which should give zero, µΩ·cm": 0.3, "states at the Fermi level, per eV and atom": 0.36, "the perfect crystal's states there": 0.39}}, "the methods' range, as % of their mean": 7, "the resistivity over the number of defects for each 100 of all the sites, µΩ·cm": {"r²SCAN": 10, "PBEsol": 9.7, "LDA": 9.5}, "each element's rough share of the states at the Fermi level within the atoms' spheres, in r²SCAN, %": {"Ni": 89, "Al": 10, "F": 1}, "the relaxed cells, in PBEsol": {"density, g/cm³": 5.62, "the perfect crystal's density, g/cm³": 6.09, "swelling over the perfect crystal with as many sites, % by volume (unsure by 0.5 points or more)": 2.1, "the largest principal strain of any cell against the perfect crystal, at equal volumes, % (unsure by up to 2 points)": 0.5, "rms move of the atoms from their sites, Å": 0.25, "shortest and typical distance from an atom of the first element to the nearest of the second, Å": {"F–F": [2.21, 3.64], "F–Ni": [2.34, 2.6], "F–Al": [1.84, 1.94], "Ni–Ni": [2.6, 2.77], "Ni–Al": [2.32, 2.43], "Al–Al": [2.69, 2.82]}}, "the first cell": {"vectors, Å": [[0.012, -11.498, 5.74], [2.874, -5.783, -11.542], [14.375, 2.873, 2.896]], "atoms, Å": [["F", 2.9, -8.06, -0.67], ["F", 2.85, -6.31, 0.72], ["F", 5.47, -14.32, -5.14], ["F", 6.12, -8.03, 2.81], ["F", 5.76, -4.45, -5.66], ["F", 5.83, -13.6, -0.36], ["F", 8.66, -11.97, -3.38], ["F", 8.55, -1.32, -2.79], ["F", 9.0, -3.63, -2.92], ["F", 14.3, -14.02, -3.43], ["F", 14.05, -9.14, 2.85], ["F", 13.83, -5.26, 5.73], ["F", 14.27, -0.18, 3.43], ["Al", 4.34, -10.06, -7.19], ["Al", 4.32, -15.83, -4.4], ["Al", 4.29, -12.94, -4.39], ["Al", 4.31, -12.98, -1.45], ["Al", 4.32, -10.11, -4.38], ["Al", 4.34, -10.11, -1.48], ["Al", 4.25, -9.93, 1.44], ["Al", 4.32, -9.99, 4.3], ["Al", 4.38, -7.12, -7.18], ["Al", 4.36, -7.17, -4.37], ["Al", 4.39, -7.21, -1.5], ["Al", 4.36, -7.22, 1.5], ["Al", 4.28, -7.27, 4.4], ["Al", 4.23, -4.38, -7.28], ["Al", 4.29, -4.32, -4.32], ["Al", 4.28, -4.41, -1.37], ["Al", 4.31, -4.26, 1.44], ["Al", 7.18, -9.99, -7.21], ["Al", 4.25, -12.96, 1.49], ["Al", 4.27, -1.42, -1.45], ["Al", 4.34, -1.41, 1.44], ["Al", 7.26, -15.92, -4.4], ["Al", 7.25, -12.94, -4.33], ["Al", 7.25, -12.95, -1.49], ["Al", 7.2, -10.05, -4.32], ["Al", 7.21, -10.15, -1.49], ["Al", 7.27, -10.13, 1.53], ["Al", 7.24, -10.12, 4.26], ["Al", 7.16, -7.18, -7.19], ["Al", 7.13, -7.18, -4.38], ["Al", 7.22, -7.24, -1.43], ["Al", 7.25, -7.22, 1.42], ["Al", 7.19, -7.23, 4.3], ["Al", 10.09, -12.95, -4.35], ["Al", 7.23, -4.44, -7.18], ["Al", 7.22, -4.25, -4.28], ["Al", 7.15, -4.32, -1.36], ["Al", 7.19, -4.31, 1.46], ["Al", 7.2, -4.28, 4.29], ["Al", 7.19, -13.01, 1.44], ["Al", 7.17, -1.46, -1.4], ["Al", 7.18, -1.44, 1.45], ["Al", 10.08, -7.22, -7.19], ["Al", 7.19, 1.38, 1.45], ["Al", 10.11, -12.94, -1.48], ["Al", 10.07, -10.07, -4.35], ["Al", 10.04, -10.11, -1.48], ["Al", 10.06, -10.17, 1.44], ["Al", 10.07, -10.17, 4.28], ["Al", 10.1, -7.22, -4.33], ["Al", 10.05, -7.23, -1.44], ["Al", 10.05, -7.19, 1.4], ["Al", 10.03, -7.2, 4.3], ["Al", 12.88, -13.02, -4.35], ["Al", 10.1, -4.39, -7.2], ["Al", 10.15, -4.32, -4.35], ["Al", 10.07, -4.31, -1.43], ["Al", 10.08, -4.35, 1.47], ["Al", 10.07, -4.33, 4.31], ["Al", 10.16, -1.43, -4.37], ["Al", 10.14, -1.41, -1.4], ["Al", 10.08, -1.47, 1.44], ["Al", 12.95, -7.23, -7.21], ["Al", 10.05, 1.44, 1.43], ["Al", 12.96, -12.96, -1.45], ["Al", 12.93, -10.05, -4.36], ["Al", 12.93, -10.04, -1.46], ["Al", 12.96, -10.06, 1.41], ["Al", 13.0, -10.09, 4.28], ["Al", 12.95, -7.2, -4.34], ["Al", 12.92, -7.21, -1.46], ["Al", 12.92, -7.22, 1.4], ["Al", 13.01, -7.23, 4.29], ["Al", 12.87, -7.23, 7.21], ["Al", 12.93, -4.31, -7.24], ["Al", 12.97, -4.37, -4.32], ["Al", 12.98, -4.35, -1.42], ["Al", 12.89, -4.35, 1.39], ["Al", 12.89, -4.33, 4.31], ["Al", 15.81, -10.07, -4.37], ["Al", 12.97, -1.44, -4.36], ["Al", 12.97, -1.46, -1.39], ["Al", 12.97, -1.47, 1.43], ["Al", 12.96, -1.41, 4.29], ["Al", 12.99, 1.38, 1.51], ["Al", 15.77, -4.28, -7.3], ["Al", 15.8, -12.95, -1.4], ["Al", 15.84, -10.05, -1.44], ["Al", 15.84, -10.09, 1.4], ["Al", 1.48, -12.93, 1.46], ["Al", 15.82, -7.2, -4.35], ["Al", 15.84, -7.23, -1.52], ["Al", 1.42, -10.15, -1.4], ["Al", 1.4, -10.01, 1.37], ["Al", 1.4, -9.96, 4.27], ["Al", 15.79, -4.34, -4.32], ["Al", 15.81, -4.35, -1.44], ["Al", 1.42, -7.24, -1.51], ["Al", 1.37, -7.24, 1.48], ["Al", 4.32, -12.99, -7.23], ["Al", 15.83, -1.48, -4.37], ["Al", 1.46, -4.35, -4.29], ["Al", 1.48, -4.39, -1.4], ["Al", 1.42, -4.25, 1.32], ["Al", 1.45, -1.47, -1.43], ["Al", 4.33, -7.18, -10.1], ["Ni", 2.97, -11.29, -8.74], ["Ni", 0.09, -11.4, 5.71], ["Ni", 2.69, -14.44, -5.75], ["Ni", 2.97, -14.38, -2.96], ["Ni", 2.91, -11.62, -5.88], ["Ni", 2.87, -11.46, -2.87], ["Ni", 2.96, -11.57, 0.0], ["Ni", 2.83, -11.37, 2.87], ["Ni", 2.93, -8.57, -8.46], ["Ni", 2.9, -8.61, -5.79], ["Ni", 2.91, -8.71, -3.12], ["Ni", 2.86, -8.59, 2.89], ["Ni", 2.82, -5.88, -8.73], ["Ni", 2.82, -5.73, -5.76], ["Ni", 2.93, -5.83, -2.93], ["Ni", 2.93, -5.75, 3.13], ["Ni", 2.77, -2.88, -5.78], ["Ni", 2.9, -2.96, -2.8], ["Ni", 2.95, -2.85, 0.01], ["Ni", 2.85, -0.08, 0.0], ["Ni", 5.89, -14.48, -2.85], ["Ni", 5.83, -11.42, -5.72], ["Ni", 5.68, -11.63, -2.94], ["Ni", 5.71, -11.23, 0.16], ["Ni", 5.69, -11.56, 2.83], ["Ni", 5.69, -8.65, -8.73], ["Ni", 5.74, -8.63, -5.75], ["Ni", 5.75, -8.68, -2.88], ["Ni", 5.84, -8.63, -0.1], ["Ni", 5.83, -8.62, 5.86], ["Ni", 5.77, -5.67, -8.7], ["Ni", 5.8, -5.69, -2.82], ["Ni", 5.81, -5.86, 0.05], ["Ni", 5.65, -5.53, 2.86], ["Ni", 5.69, -2.89, -2.81], ["Ni", 5.72, -2.87, -0.03], ["Ni", 5.74, -2.79, 2.9], ["Ni", 5.74, 0.05, -0.11], ["Ni", 8.6, -14.6, -2.88], ["Ni", 8.63, -11.54, -6.02], ["Ni", 8.62, -11.61, -0.02], ["Ni", 8.63, -8.65, -5.74], ["Ni", 8.62, -8.65, -2.92], ["Ni", 8.61, -8.73, 0.03], ["Ni", 8.76, -8.67, 2.87], ["Ni", 8.64, -8.69, 5.71], ["Ni", 8.67, -5.85, -8.6], ["Ni", 8.69, -5.72, -5.69], ["Ni", 8.56, -6.0, -2.91], ["Ni", 8.63, -5.69, -0.05], ["Ni", 8.61, -5.81, 2.88], ["Ni", 8.73, -2.88, -5.84], ["Ni", 8.63, -2.86, 0.08], ["Ni", 8.67, -2.89, 2.87], ["Ni", 8.64, -0.07, 0.06], ["Ni", 11.37, -14.39, -2.91], ["Ni", 11.43, -11.49, -5.76], ["Ni", 11.64, -11.54, -2.9], ["Ni", 11.51, -11.48, -0.08], ["Ni", 11.62, -11.54, 2.86], ["Ni", 11.51, -8.63, -5.81], ["Ni", 11.48, -8.67, -2.89], ["Ni", 11.48, -8.66, 0.03], ["Ni", 11.36, -8.66, 2.82], ["Ni", 11.54, -8.67, 5.5], ["Ni", 11.55, -5.78, -8.67], ["Ni", 11.52, -5.8, -5.78], ["Ni", 11.49, -5.74, -2.87], ["Ni", 11.47, -5.78, -0.03], ["Ni", 11.56, -5.82, 2.91], ["Ni", 11.29, -5.84, 5.8], ["Ni", 11.53, -2.91, -5.76], ["Ni", 11.67, -2.83, -2.87], ["Ni", 11.48, -2.91, -0.04], ["Ni", 11.54, -2.82, 2.87], ["Ni", 11.55, 0.04, 0.1], ["Ni", 11.41, -0.01, 2.87], ["Ni", 14.38, -11.36, -2.89], ["Ni", 14.38, -11.46, -0.01], ["Ni", 14.42, -0.21, -2.87], ["Ni", 14.4, -8.67, -5.77], ["Ni", 14.36, -8.62, -2.9], ["Ni", 14.41, -8.64, -0.11], ["Ni", 14.36, -8.69, 5.88], ["Ni", 14.42, -5.75, -5.87], ["Ni", 14.38, -5.79, -2.87], ["Ni", 14.44, -5.86, 0.03], ["Ni", 14.3, -5.75, 2.78], ["Ni", 14.34, -2.91, -5.76], ["Ni", 14.4, -2.91, -2.89], ["Ni", 14.39, -2.87, 0.04], ["Ni", 14.32, -3.06, 2.87], ["Ni", 14.42, 0.01, -0.04]]}, "notes_on_the_results": {"doubts": ["In the relaxation up to 13 of a cell's atoms on sites moved by over 0.6 Å, so many of its defects may have changed their form, and the name says only how they began."]}, "run_times": ["relaxations with the learned potential PET-MAD, and not DFT, 4 runs (212 atoms): 32 to 131 s each on 4 vCPUs (AMD EPYC).", "PBEsol test for moments, in VASP, 4 runs (212 atoms): 1,815 to 2,328 s each on 32 vCPUs (AMD EPYC, Intel Xeon).", "PBEsol relaxation, in VASP, 6 runs (212 atoms): 802 to 7,751 s each on 32 vCPUs (AMD EPYC).", "r²SCAN single point with optical matrix elements, in VASP, 6 runs (212 atoms): 2,121 to 4,909 s each on 32 vCPUs (AMD EPYC, Intel Xeon).", "PBEsol single point with optical matrix elements, in VASP, 6 runs (212 atoms): 1,290 to 2,258 s each on 32 vCPUs (AMD EPYC, Intel Xeon).", "LDA single point with optical matrix elements, in VASP, 6 runs (212 atoms): 933 to 2,278 s each on 32 vCPUs (AMD EPYC, Intel Xeon)."]}